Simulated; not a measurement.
{"formula": "LiAgAl", "space_group": "P3m1", "property": "Bader charges", "method": {"name": "r²SCAN, with Bader's analysis of the density", "program": "our DFT code", "known_error": "In our tests on over 100 crystals, our DFT code's and VASP's mean charges of an element differed by 0.01 e in the median, and by about 0.3 e at most, in perchlorates, where our DFT code's match a calculation with all the electrons."}, "notes": ["Sites are numbered by element in the order of the structure's list, and are given only where an element's atoms differ by 0.05 e or more.", "A Bader charge is not an oxidation state: in a salt it's usually smaller, and in an alloy it also counts how the atoms share the space.", "Our own script averages the atoms' charges, and gives any maximum of the density on a bond between two like atoms of a non-metal or metalloid to those atoms.", "Electrons between the atoms, as in an electride, count as an atom's unless the density has a maximum there."], "values": {"mean_charges_e": {"Li": 0.85, "Ag": -1.6, "Al": 0.75}, "charges_of_unlike_sites_e": {"Ag1": -1.84, "Ag2": -1.36}, "mean_basin_volumes_Å3": {"Li": 3.5, "Ag": 28.0, "Al": 14.8}}, "structure": {"cell": {"a": 4.416, "c": 5.488}, "sites": [["Li", "1a", 0, 0, 0], ["Li", "1b", "1/3", "2/3", 0.1478], ["Ag", "1a", 0, 0, 0.4928], ["Ag", "1c", "2/3", "1/3", 0.8494], ["Al", "1b", "1/3", "2/3", 0.6481], ["Al", "1c", "2/3", "1/3", 0.3412]], "relaxed_in": "r²SCAN", "starting_structure": "a calculated one from the Alexandria database"}, "ground_state": {"method": "r²SCAN", "program": "our DFT code", "energy_above_hull_meV_per_atom": 7, "magnetic_order": "none"}, "run_times": {"this_property": ["Our DFT code, r²SCAN single point with Bader charges (6 atoms, 972 k-points): 23 s on 4 vCPUs (Intel Xeon)."]}}